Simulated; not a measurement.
{"formula": "Ba3LaAl8", "space_group": "R3m", "property": "optical response and colour of a metal", "method": {"name": "r²SCAN", "program": "dft", "known_error": "In our tests on 21 metals, its reflectance near 633 nm missed the measured one by 4 percentage points in the median, but by 19 to 28 in copper, TiN and AuAl₂, and in an earlier test by 38 in VN."}, "notes": ["The spectrum is that of independent particles, without local fields or spin–orbit coupling. The free electrons' damping isn't calculated, but taken as 0.1 eV. The transitions between bands are smeared by 0.1 eV, and their lifetimes, which would smooth peaks and dips, are left out.", "A reflectance is a flat surface's at normal incidence, and the colour is that of its mirror reflection in daylight. They and ε are means over polarisations. The film is free-standing and has that mean ε, and the sunlight is AM1.5G. The sphere is far smaller than the wavelength, and a value for a range is a mean over photon energy. The dip is the lowest clear local minimum from 390 to 750 nm, and its place is only rough.", "r²SCAN misplaces the f levels of La, so the transitions from or to them are unreliable.", "The lowest plasmon is taken as the first energy at which ε₁ rises through zero with an ε₂ under 2, or under 5 if that zero is sharp. The strongest peak of energy loss can lie far higher. Over 8 eV ε₁ often grazes zero, so the plasmon can be many eV wide, and another zero could have counted. Its energy hasn't been tested against measurement."], "values": {"unscreened_plasma_energy_of_free_electrons_eV": 4.09, "least_unscreened_plasma_energy_over_polarisations_eV": 3.81, "polarisation_of_plasmon_and_onset": "none, as they are those of the mean ε", "lowest_plasmon_eV": 11.5, "interband_onset_eV": null, "reflectance_percent": {"450 nm": 59, "550 nm": 57, "633 nm": 60, "650 nm": 61}, "permittivity_at_633_nm": {"ε1": -6.2, "ε2": 19}, "dip_in_reflectance": {"wavelength_nm": 570, "reflectance_percent": 56}, "interband_ε2": {"0.5 eV": 73, "0.75 eV": 58, "1 eV": 36, "1.25 eV": 33, "1.5 eV": 32, "2 eV": 18, "3 eV": 13, "5 eV": 5.2}, "plasmonic_quality_−ε1/ε2_at_633_nm": 0.33, "colour_CIELAB": {"L*": 81, "a*": 0, "b*": -1, "C*": 1}, "sunlight_absorbed_by_an_opaque_piece_percent": 36, "daylight_through_a_10_nm_film_percent": 22, "width_of_hyperbolic_range_eV": 0.0, "absorption_of_a_small_sphere_in_water_um2_per_um3": {"400 to 700 nm": 15, "700 to 1350 nm": 4.4}, "mean_interband_ε2_from_800_to_2500_nm": 44}, "structure": {"cell": {"a": 5.944, "c": 29.032}, "sites": [["Ba", "3a", 0, 0, 0], ["Ba", "3a", 0, 0, 0.1238], ["Ba", "3a", 0, 0, 0.498], ["La", "3a", 0, 0, 0.6233], ["Al", "3a", 0, 0, 0.3114], ["Al", "3a", 0, 0, 0.8105], ["Al", "9b", 0.166, 0.834, 0.897], ["Al", "9b", 0.1687, 0.8313, 0.3924]], "relaxed_in": "r²SCAN", "starting_structure": "a calculated one from the Alexandria database"}, "ground_state": {"method": "r²SCAN", "program": "dft", "energy_above_hull_meV_per_atom": 58, "magnetic_order": "none"}, "notes_on_the_results": {"notes": ["The free electrons' plasma energy is 4.09 eV (4.2 across c and 3.8 along c). With the transitions between bands, the lowest plasmon lies at 11.50 eV, where the mean ε₁ rises through zero and ε₂, with the free electrons' part, is 0.26.", "The mean ε₂ of the transitions between bands is already over 1 at 0.3 eV, the lowest energy that is looked at, so no onset is given. A clear window, in which it stays under 1 just above the plasmon, is looked for only where the plasmon lies under 5 eV.", "The absorption of a small sphere of it in water has no strong, clear peak between 0.5 and 5 eV, but rises to 89 μm² per μm³ by 5 eV. The sphere's plasmon needs ε₁ near −3.5 and a small ε₂."]}, "run_times": {"this_property": ["r²SCAN single point with independent-particle optics (12 atoms, 242 k-points, 121-point k-mesh for the optics, 146 bands, k·p interpolation between the k-points): 2.7 min on 4 vCPUs (Intel Xeon)."]}}